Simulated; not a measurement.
{"material": "amorphous SiO₂/largely crystalline HfO₂ with an oxide layer of 50% Hg and 50% Mo", "family": "dipole layers between amorphous silica and largely crystalline hafnia", "design": {"dopant": "Mo", "codopant": "Hg", "share": 50}, "added_cations_1e14_per_cm2": {"Hg": 3.63, "Mo": 3.63}, "method": "Learned potentials made this structure. NEP89 quenched the two films, and PET-MAD relaxed them, and then, with every mass set to 25 u, melted the middle of the stack at 5000 K, held it at 3200 K for 4.5 ps, cooled it to 1400 K in 9 ps and then to 100 K, and relaxed it. r²SCAN at 500 eV (PAW, Γ point, dipole correction) then relaxed it for up to 12 steps, towards 0.12 eV/Å. Atoms tagged 0 stayed where the potentials put them, and those tagged 2 moved as one body. The undoped stacks' and crystalline oxides' values were calculated beforehand in the DFT code, with the same PAW files. A threshold shift is the vacuum step of a blank, which is the same stack with a layer of HfO₂, less this stack's.", "check_against_measurements": "This method missed its check: for six elements, differences between mean shifts were 0.32 V off, where 0.25 was allowed and predicting no change gives 0.44. That supports a large change's direction, and not its size. The other quantities are unchecked. No measured shift was compared for Hg. No measured shift was compared for Mo.", "limits": "There is no silicon channel, gate metal or fixed charge, and the layer was put at the interface by hand. The potentials have no explicit long-range electrostatics. PET-MAD's energies favour large dipoles more than r²SCAN's do, so it probably exaggerates differences between layers. The slab's free faces can set its gap. The melt's height is fixed by an assumed volume for each oxide, which the added thickness mostly repeats.", "note": "This is one small glass. Its step scatters from glass to glass by 0.6 to 1.2 V, depending on the layer, so only the mean of many is a prediction. A state's shares are as the DFT code divides it among the atoms, and another division would give other shares.", "zero_of_the_shifts": "The blank only adds HfO₂ to HfO₂, which should shift nothing, yet its vacuum step lies 0.26 ± 0.05 V from that of the stack with no layer, for an unknown cause. So the zero of these shifts is unsure by about that much, and those from the blank were mostly more negative than the measured ones.", "threshold_shift_of_all_cells_V": {"mean": -0.669, "standard_error": 0.073, "cells": 98, "mean_from_the_stack_with_no_layer": -0.416}, "r2SCAN": {"vacuum_step_hafnia_less_silica_eV": -1.079, "slab_gap_eV": 1.958, "highest_filled_state_shares": {"Si": 0.0, "O": 0.91, "Hf": 0.04, "Hg": 0.04, "Mo": 0.0}, "lowest_empty_state_shares": {"Si": 0.01, "O": 0.39, "Hf": 0.02, "Hg": 0.03, "Mo": 0.55}, "threshold_shift_V": -0.7, "largest_force_left_eV_per_angstrom": 0.119, "dopants": {"Hg": {"effective_coordination_number": 3.74, "oxygen_bond_angstrom": 2.19, "share_of_its_oxygens_on_Si": 0.2, "share_of_its_oxygens_on_Hf": 0.67}, "Mo": {"effective_coordination_number": 4.29, "oxygen_bond_angstrom": 1.822, "share_of_its_oxygens_on_Si": 0.11, "share_of_its_oxygens_on_Hf": 0.68}}, "Si_O_Si_bridges": 42, "oxygens_on_one_Si": 12, "O_O_bonds": 0}, "structure_from_the_learned_potentials": {"cell_angstrom": [10.5, 10.5, 30.0], "elements": "Si O O Si O O O O O O O O O O Si O O O O Si O Si O Si O O O Si O O Si O Si Si O O O O O Si O O Si Si Si Si Si O O O O O O Si Si O O O Si Si Si Si O O O O O O Si Si O O O O O Hf O O Hf Hf O O O Hf Hf O Hf O Hf O O Hf O O O O O O O O O O Hf Hf O Hf O Hf Hf Hf O O Hf O O O O O O O O Hf O O O O O O Hf O O Hf O Hf Hf O Hf O Hf Hf Hf O O O O Hg O O O O O Mo O O Hg O O O O Mo Mo O Hg Mo O Hg O O", "tags": "011000001100101101111111010100100110011011101011111001101100001100000110122221121212221222111222221221211121111121112211121121211222111122212122111111111111111111111111", "positions_angstrom": [[5.218, 5.362, 8.061], [0.958, 5.999, 11.738], [8.409, 3.873, 9.419], [4.324, 3.213, 6.172], [1.137, 1.319, 5.988], [6.629, 0.207, 6.19], [0.399, 10.289, 8.142], [4.559, 6.758, 7.502], [4.453, 5.804, 12.068], [1.75, 1.646, 15.146], [2.836, 3.386, 5.53], [2.194, 7.564, 6.718], [0.829, 8.114, 9.989], [7.838, 1.337, 8.308], [1.057, 2.89, 9.319], [9.417, 6.317, 10.103], [4.456, 1.588, 6.301], [9.182, 9.521, 9.94], [6.727, 6.776, 11.193], [9.082, 2.973, 16.358], [5.308, 5.283, 9.648], [4.386, 9.825, 9.497], [3.484, 0.219, 10.492], [6.406, 2.502, 11.711], [0.028, 6.51, 5.569], [9.362, 0.245, 12.491], [10.154, 7.907, 7.723], [0.055, 7.084, 11.024], [5.563, 3.87, 5.296], [4.366, 4.037, 7.594], [3.071, 1.846, 14.253], [4.326, 9.26, 6.349], [7.028, 4.199, 5.998], [9.573, 4.992, 9.196], [9.813, 8.119, 12.063], [3.38, 8.829, 8.714], [7.637, 2.713, 6.206], [5.393, 8.941, 10.411], [4.878, 2.276, 11.165], [1.472, 2.885, 6.266], [4.146, 0.71, 14.72], [7.444, 9.276, 11.967], [6.25, 8.267, 11.596], [0.607, 7.782, 6.4], [4.276, 6.91, 13.236], [0.201, 0.11, 6.521], [9.025, 9.452, 11.571], [6.517, 4.137, 11.768], [8.944, 1.948, 15.109], [6.676, 1.736, 13.111], [2.781, 1.609, 12.672], [1.792, 2.91, 7.858], [9.182, 0.542, 6.209], [5.787, 5.446, 11.17], [8.528, 2.244, 9.48], [9.522, 5.233, 7.619], [7.579, 1.891, 10.75], [2.241, 2.514, 10.348], [10.381, 8.952, 8.955], [7.81, 1.194, 6.706], [5.103, 0.162, 6.742], [3.623, 8.076, 7.288], [0.531, 4.39, 9.57], [10.167, 1.992, 9.511], [5.194, 0.178, 8.35], [0.514, 9.245, 5.685], [6.644, 5.122, 7.293], [0.252, 3.848, 5.793], [9.777, 5.136, 6.032], [3.362, 1.689, 11.159], [3.766, 3.331, 14.4], [8.309, 4.967, 5.31], [7.806, 7.044, 16.63], [5.442, 8.33, 22.879], [5.443, 5.611, 22.695], [1.945, 6.866, 24.277], [1.944, 5.612, 22.695], [0.341, 1.806, 20.864], [7.549, 5.119, 17.235], [5.44, 1.61, 24.268], [7.063, 1.746, 20.928], [3.69, 0.317, 24.633], [3.882, 4.606, 20.973], [7.191, 9.448, 23.165], [0.192, 4.203, 23.183], [1.939, 3.086, 22.886], [7.256, 3.082, 19.446], [7.188, 2.758, 24.703], [8.939, 1.61, 24.271], [8.941, 3.089, 22.89], [8.811, 4.724, 18.929], [1.36, 6.221, 17.043], [3.687, 5.045, 17.276], [7.191, 8.012, 24.699], [1.935, 0.362, 22.682], [8.946, 5.617, 22.701], [8.938, 0.364, 22.682], [1.944, 8.332, 22.879], [4.464, 6.167, 14.672], [0.189, 2.757, 24.704], [5.44, 0.36, 22.681], [1.228, 4.884, 18.524], [3.691, 4.2, 23.175], [1.972, 0.668, 20.636], [8.877, 9.558, 19.078], [8.974, 5.925, 20.631], [3.693, 8.014, 24.698], [3.614, 8.703, 18.943], [1.399, 1.064, 17.034], [0.134, 3.215, 19.371], [7.168, 9.775, 21.069], [7.291, 6.923, 20.38], [5.442, 6.864, 24.278], [2.865, 7.71, 13.329], [3.76, 9.617, 20.955], [0.298, 10.034, 17.448], [7.188, 0.316, 24.638], [3.695, 5.569, 24.65], [0.003, 4.449, 21.005], [4.23, 7.071, 19.832], [10.451, 7.284, 20.312], [3.692, 9.449, 23.161], [7.238, 4.399, 21.069], [8.191, 6.674, 13.911], [7.193, 5.569, 24.655], [5.98, 4.576, 15.942], [8.943, 8.335, 22.887], [0.029, 9.769, 20.964], [8.805, 0.503, 20.673], [5.442, 3.085, 22.884], [0.2, 5.57, 24.658], [1.938, 1.61, 24.27], [5.212, 9.911, 18.698], [5.648, 5.827, 20.52], [5.47, 0.441, 20.561], [0.026, 7.143, 15.408], [0.193, 9.451, 23.163], [0.187, 0.316, 24.638], [8.945, 6.867, 24.283], [8.101, 0.646, 13.961], [7.191, 4.203, 23.18], [3.737, 1.626, 20.618], [3.689, 2.758, 24.699], [0.196, 8.013, 24.697], [10.347, 7.471, 17.894], [2.017, 6.028, 20.465], [5.402, 8.078, 12.984], [9.12, 4.576, 16.033], [3.28, 0.025, 17.239], [1.789, 1.946, 18.811], [10.427, 2.577, 17.194], [10.473, 8.844, 19.019], [8.411, 9.327, 14.867], [6.24, 0.482, 16.233], [3.659, 3.429, 19.166], [2.634, 7.572, 17.563], [8.961, 2.029, 19.304], [5.749, 1.768, 18.8], [1.791, 9.509, 19.356], [4.955, 0.929, 17.26], [8.796, 7.573, 15.196], [4.253, 2.54, 16.845], [3.384, 9.472, 14.122], [4.231, 4.62, 15.691], [6.122, 4.785, 18.759], [1.328, 5.57, 13.622], [7.698, 3.0, 17.268], [2.06, 5.159, 15.44]]}, "structure_after_r2SCAN": {"cell_angstrom": [10.5, 10.5, 30.0], "elements": "Si O O Si O O O O O O O O O O Si O O O O Si O Si O Si O O O Si O O Si O Si Si O O O O O Si O O Si Si Si Si Si O O O O O O Si Si O O O Si Si Si Si O O O O O O Si Si O O O O O Hf O O Hf Hf O O O Hf Hf O Hf O Hf O O Hf O O O O O O O O O O Hf Hf O Hf O Hf Hf Hf O O Hf O O O O O O O O Hf O O O O O O Hf O O Hf O Hf Hf O Hf O Hf Hf Hf O O O O Hg O O O O O Mo O O Hg O O O O Mo Mo O Hg Mo O Hg O O", "tags": "011000001100101101111111010100100110011011101011111001101100001100000110122221121212221222111222221221211121111121112211121121211222111122212122111111111111111111111111", "positions_angstrom": [[5.218, 5.362, 8.061], [0.97, 6.011, 11.724], [8.418, 3.877, 9.417], [4.324, 3.213, 6.172], [1.137, 1.319, 5.988], [6.629, 0.207, 6.19], [0.399, 10.289, 8.142], [4.559, 6.758, 7.502], [4.474, 5.799, 12.058], [1.844, 1.726, 15.08], [2.836, 3.386, 5.53], [2.194, 7.564, 6.718], [0.844, 8.122, 9.977], [7.838, 1.337, 8.308], [1.06, 2.894, 9.313], [9.43, 6.327, 10.1], [4.456, 1.588, 6.301], [9.19, 9.523, 9.945], [6.749, 6.767, 11.183], [9.168, 3.014, 16.256], [5.323, 5.274, 9.644], [4.399, 9.814, 9.49], [3.514, 0.212, 10.494], [6.424, 2.507, 11.696], [0.028, 6.51, 5.569], [9.341, 0.268, 12.503], [10.154, 7.907, 7.723], [0.069, 7.1, 11.019], [5.563, 3.87, 5.296], [4.366, 4.037, 7.594], [3.155, 1.897, 14.174], [4.326, 9.26, 6.349], [7.028, 4.199, 5.998], [9.581, 4.996, 9.197], [9.853, 8.151, 12.06], [3.38, 8.829, 8.714], [7.637, 2.713, 6.206], [5.421, 8.925, 10.375], [4.907, 2.29, 11.117], [1.472, 2.885, 6.266], [4.203, 0.718, 14.602], [7.458, 9.263, 11.953], [6.268, 8.259, 11.569], [0.607, 7.782, 6.4], [4.284, 6.926, 13.203], [0.201, 0.11, 6.521], [9.036, 9.472, 11.581], [6.545, 4.14, 11.762], [9.024, 1.972, 15.023], [6.676, 1.74, 13.095], [2.805, 1.645, 12.614], [1.792, 2.91, 7.858], [9.182, 0.542, 6.209], [5.806, 5.442, 11.164], [8.535, 2.248, 9.474], [9.522, 5.233, 7.619], [7.596, 1.892, 10.745], [2.268, 2.519, 10.308], [10.381, 8.952, 8.955], [7.81, 1.194, 6.706], [5.103, 0.162, 6.742], [3.623, 8.076, 7.288], [0.539, 4.396, 9.572], [10.173, 1.997, 9.503], [5.194, 0.178, 8.35], [0.514, 9.245, 5.685], [6.644, 5.122, 7.293], [0.252, 3.848, 5.793], [9.777, 5.136, 6.032], [3.395, 1.702, 11.112], [3.866, 3.373, 14.297], [8.309, 4.967, 5.31], [7.89, 7.07, 16.561], [5.557, 8.38, 22.768], [5.558, 5.661, 22.584], [2.061, 6.915, 24.166], [2.06, 5.662, 22.584], [0.46, 1.846, 20.745], [7.62, 5.151, 17.133], [5.555, 1.66, 24.157], [7.148, 1.781, 20.802], [3.806, 0.367, 24.522], [4.004, 4.66, 20.881], [7.306, 9.498, 23.054], [0.308, 4.252, 23.072], [2.055, 3.135, 22.775], [7.349, 3.122, 19.337], [7.304, 2.807, 24.592], [9.054, 1.66, 24.16], [9.057, 3.138, 22.779], [8.911, 4.766, 18.815], [1.458, 6.288, 16.955], [3.792, 5.008, 17.236], [7.306, 8.062, 24.588], [2.051, 0.411, 22.571], [9.061, 5.666, 22.59], [9.054, 0.413, 22.571], [2.059, 8.382, 22.768], [4.481, 6.239, 14.657], [0.305, 2.806, 24.593], [5.556, 0.409, 22.57], [1.324, 4.963, 18.434], [3.807, 4.25, 23.064], [2.086, 0.704, 20.531], [8.991, 9.599, 18.989], [9.077, 5.967, 20.52], [3.809, 8.063, 24.587], [3.749, 8.747, 18.816], [1.503, 1.13, 16.954], [0.234, 3.275, 19.27], [7.283, 9.818, 20.956], [7.401, 6.969, 20.276], [5.558, 6.914, 24.167], [2.867, 7.718, 13.238], [3.883, 9.643, 20.828], [0.416, 10.112, 17.378], [7.304, 0.365, 24.527], [3.81, 5.618, 24.539], [0.108, 4.492, 20.898], [4.352, 7.12, 19.709], [10.555, 7.33, 20.206], [3.808, 9.498, 23.05], [7.347, 4.443, 20.958], [8.274, 6.69, 13.838], [7.308, 5.618, 24.544], [6.06, 4.638, 15.815], [9.058, 8.384, 22.776], [0.152, 9.822, 20.854], [8.91, 0.554, 20.565], [5.558, 3.134, 22.773], [0.315, 5.619, 24.547], [2.054, 1.66, 24.159], [5.355, 9.938, 18.544], [5.763, 5.878, 20.427], [5.579, 0.463, 20.438], [0.132, 7.145, 15.316], [0.309, 9.5, 23.052], [0.302, 0.365, 24.528], [9.06, 6.917, 24.172], [8.08, 0.655, 13.99], [7.307, 4.252, 23.069], [3.852, 1.652, 20.522], [3.805, 2.808, 24.588], [0.312, 8.063, 24.586], [10.454, 7.529, 17.781], [2.122, 6.106, 20.368], [5.407, 8.095, 12.947], [9.19, 4.609, 15.913], [3.395, 0.094, 17.152], [1.912, 2.022, 18.708], [10.509, 2.627, 17.1], [10.588, 8.892, 18.925], [8.511, 9.319, 14.819], [6.37, 0.523, 16.043], [3.753, 3.473, 19.094], [2.774, 7.609, 17.427], [9.06, 2.091, 19.218], [5.824, 1.808, 18.661], [1.909, 9.511, 19.268], [5.086, 0.962, 17.106], [8.895, 7.571, 15.128], [4.41, 2.559, 16.668], [3.387, 9.503, 14.003], [4.3, 4.641, 15.626], [6.213, 4.825, 18.654], [1.402, 5.553, 13.581], [7.785, 3.032, 17.166], [2.152, 5.152, 15.393]]}, "run_times": ["melt and quench of 2 cells with the learned potential PET-MAD, 64 runs (168 atoms): 3,523 to 6,731 s each on 4 vCPUs (AMD EPYC, Intel Xeon).", "r²SCAN relaxation, 121 runs (168 atoms): 166 to 1,417 s each on 16 vCPUs (AMD EPYC, Intel Xeon).", "HSE06 single point, 3 runs (168 atoms): 482 to 1,076 s each on 16 vCPUs (AMD EPYC, Intel Xeon)."]}